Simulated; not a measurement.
{"formula": "Ba3CrZr2O9", "space_group": "C2/m", "property": "band gap", "method": {"name": "HSE06, without phonons or spin–orbit coupling", "program": "dft", "known_error": "In our tests on 44 magnetic insulators of 3d metals, HSE06 missed the measured gap, mostly an edge of absorption, by 0.7 eV on average, and was usually too wide."}, "notes": ["Whether the gap is direct is judged in the zone of the magnetic cell, which is twice as large as the crystal's primitive cell and folds its bands.", "The remaining notes are on the crystal's structure and ground state.", "r²SCAN+U can choose the wrong magnetic order, or give one to a crystal that really has none.", "With a U, an order of the d orbitals can distort a crystal far more than it really does."], "structure": {"cell": {"a": 10.088, "b": 5.779, "c": 7.115, "beta": 90.6}, "sites": [["Ba", "2a", 0, 0, 0], ["Ba", "4i", 0.3329, 0, 0.6635], ["Cr", "2c", 0, 0, 0.5], ["Zr", "4i", 0.3328, 0, 0.1752], ["O", "2b", 0, 0.5, 0], ["O", "4e", 0.25, 0.25, 0], ["O", "4i", 0.1642, 0, 0.3407], ["O", "8j", 0.0775, 0.2366, 0.6567]], "relaxed_in": "r²SCAN+U (U = 1 eV on Cr)", "starting_structure": "a calculated one from the Alexandria database"}, "values": {"band_gap_eV": 2.13, "gap_type": "indirect", "least_direct_gap_eV": 2.18, "sizes_of_the_largest_moments_within_atomic_spheres_μB": {"Cr": 1.72}}, "ground_state": {"method": "r²SCAN+U", "program": "dft", "energy_above_hull_meV_per_atom": 34, "band_gap_eV": 0.66, "magnetic_order": "antiferromagnetic"}, "notes_on_the_results": {"notes": ["The remaining notes are on the crystal's structure and ground state.", "The crystal's relaxation began in space group P-3m1 with 15 atoms in the primitive cell, and didn't keep that symmetry."]}, "run_times": {"this_property": ["HSE06 single point with band energies (30 atoms, 24 k-points, bands at 4 k-points, spin-polarised): 3.5 min on 16 vCPUs (AMD EPYC)."]}}